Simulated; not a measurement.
{"formula": "Mg4P6N12S", "space_group": "I-43m", "property": "point defect", "of": {"defect": "N vacancy"}, "method": {"name": "HSE06 supercell at one k-point, with the atoms held where r²SCAN left them after a search in PBEsol, and corrected for its size", "program": "VASP 6.6.1, with our DFT code for the band gap and the permittivities, and pydefect 0.10.1 for the correction", "known_error": "Seven anion vacancies' levels were 0.5 eV from measured ones on average."}, "notes": ["The remaining notes are on the crystal's structure and ground state.", "The gap in r²SCAN is typically 20 to 30% too narrow, by our tests."], "caution": "Some of these results are doubtful; see the notes after them.", "structure": {"cell": {"a": 8.285}, "sites": [["Mg", "8c", 0.1713, 0.1713, 0.1713], ["P", "12d", 0.25, 0.5, 0], ["N", "24g", 0.1428, 0.1428, 0.4173], ["S", "2a", 0, 0, 0]], "relaxed_in": "r²SCAN", "starting_structure": "a measured one from the Crystallography Open Database"}, "values": {"host_band_gap_eV": 6.35, "stable_charges": [3, 1, 0, -1, -2], "transition_levels": [{"charges": "+3/+1", "above_valence_band_eV": 0.54, "below_conduction_band_eV": 5.81}, {"charges": "+1/0", "above_valence_band_eV": 3.17, "below_conduction_band_eV": 3.18}, {"charges": "0/-1", "above_valence_band_eV": 3.18, "below_conduction_band_eV": 3.17}, {"charges": "-1/-2", "above_valence_band_eV": 6.28, "below_conduction_band_eV": 0.07}]}, "ground_state": {"method": "r²SCAN", "program": "our DFT code", "energy_above_hull_meV_per_atom": 0, "magnetic_order": "none"}, "notes_on_the_results": {"notes": ["Charges from +3 to −3 were calculated, in a supercell of 92 atoms whose images lie 11.7 Å apart. There, at one mean-value k-point, away from Γ, VASP relaxed 19 defect structures with PBEsol, and then, with r²SCAN, the best at each charge that the defect held. A relaxation stops, often at its first step in the second functional, once it is predicted to gain under 4 meV more in the first or 8 meV in the second, and that gain is counted. One that runs out of steps may have up to 50 meV left. The size correction (after Kumagai and Oba) uses a static permittivity of 7.4.", "VASP then ran HSE06 on seven of the defect's structures and on the perfect cell, with the atoms held. Those are the states that were stable in r²SCAN or might become so, and the hybrid hasn't tested any other charge. The valence-band top is the perfect cell's highest level, moved by r²SCAN's step from its k-point to the true top, and the gap of 6.4 eV is HSE06's by our DFT code.", "As the Fermi level rises through the gap, the defect's charge goes from +3 to +1, then 0, then −1, then −2. (+3/+1) lies 0.54 eV above the valence-band top and 5.81 eV below the conduction-band bottom. It takes more than one electron at once (negative U), and there the charge +2 lies 0.34 eV higher. (+1/0) lies 3.17 eV above the valence-band top and 3.18 eV below the conduction-band bottom. (0/−1) lies 3.18 eV above the valence-band top and 3.17 eV below the conduction-band bottom. (−1/−2) lies 6.28 eV above the valence-band top and 0.07 eV below the conduction-band bottom.", "Counting from the valence-band top, the study from r²SCAN's energies, in the same gap, has (+3/+1) at 0.57 eV; (+1/0) at 3.14 eV; (0/−1) at 3.35 eV; (−1/−2) at 6.24 eV.", "At a charge of +3, its 2 nearest P (at first 1.63 Å away) move about 0.5 Å outwards. At a charge of +1, its 2 nearest P (at first 1.63 Å away) move about 0.1 Å inwards. At a charge of 0, with one unpaired electron and 57% of the atoms' spin on two P, its 2 nearest P (at first 1.63 Å away) move by under 0.05 Å on average. At a charge of −1, its 2 nearest P (at first 1.63 Å away) move about 0.05 Å outwards. At a charge of −2, with one unpaired electron and 47% of the atoms' spin on one Mg, one S and two N, its 2 nearest P (at first 1.63 Å away) move by under 0.05 Å on average.", "That near the conduction-band bottom, and at so high a charge, (−1/−2) may not lie in the gap at all, given the error of the correction for the cell's size.", "The charge 0 is stable by only 0.01 eV, which is within this method's error, so it may not be stable at all. HSE06 often makes so wide a gap too narrow, by a few tenths of an eV or, in the widest, by over 2 eV, so levels may lie further from one edge or both than is given, and one just inside the true gap may be missed."]}, "run_times": {"this_property": ["Our DFT code, r²SCAN single point (23 atoms, 32 k-points): 11 s on 4 vCPUs (AMD EPYC).", "Our DFT code, HSE06 single point with band energies (23 atoms, 3×3×3 k-mesh, bands at 2 k-points): 33 s on 16 vCPUs (AMD EPYC).", "Our DFT code, r²SCAN single point with band energies (23 atoms, 4×4×4 k-mesh, bands at 4 k-points): 13 s on 4 vCPUs (AMD EPYC).", "Our DFT code, r²SCAN DFPT Γ-point phonons, permittivity and Born charges with their ground state (23 atoms, 32 k-points, further k-points of its own for the field's response): 92 s on 16 vCPUs (Intel Xeon).", "pydefect, finite-size charge corrections, 28 runs: 2 to 4 s each on 4 vCPUs, summing to 66 s.", "Its runs, timed or not, include those on the perfect crystal, and the semilocal search for the defect's structures."]}}